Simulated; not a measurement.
{"formula": "Sr3AcMn2O8", "space_group": "Amm2", "property": "orbital make-up of the electronic states", "method": {"name": "r²SCAN+U (U = 1.7 eV on Mn), with Löwdin's projections of the states", "program": "our DFT code", "known_error": "In our tests on eleven compounds of Cr to Ni, VASP's U, which acts on other orbitals than our DFT code's, gave the d states 1 to 9 points more of the valence edge, in one made the lowest empty state another band's, and moved the d states' centre up by up to 0.4 eV and the anion's p down by up to 0.6 in the five where those were compared, while another choice of orbitals often changes a share by 10 to 60% of itself."}, "notes": ["Our DFT code projects the states on free atoms' orbitals, made orthogonal by Löwdin's method, and our own script averages over energy, so counts and shares are approximate.", "A shell's centre is the mean energy of the middle 80% of its filled states, over all its element's atoms, and its marks are the means around their 10% and 90% points. Its count includes its share of the bonds, so a formally empty shell has one too.", "What a shell has below the lowest energy that is counted, as in the 2s bands of N, O and F, is left out, so its count can be short.", "Energies are from the Fermi level, and states are counted down to −12 eV. A shell may have gaps between its marks, so its centre is a mean and needn't be a level. Weight in a distant band can pull a mark far out, and the centre too.", "The U lowers the filled states of the shell that it acts on and raises the empty ones, so these figures depend on its size.", "Densities of states are of both spins, and are converged to about 5%, except beside narrow peaks and in dips. Those at the Fermi level are averaged over about 0.1 eV, so beside a steep edge they take in its tail.", "The rest of the states lies in shells that aren't named, such as most elements' outer s, or in no orbital, as between the atoms. Most metals' empty p shells aren't projected on, so their neighbours' counts and shares take in part of that weight.", "The empty d shell of Sr is projected on for the shares, and not for the counts.", "The d shells of Sr and Ac are wide enough to take in part of the neighbours' states, so their weight in the filled states and at the Fermi level can be too high.", "The f shell of Ac is empty in the free atom, so its count is mixed in from other states, and its weight in the filled states and at the Fermi level depends much on the projection.", "The values leave out spin–orbit coupling.", "The remaining notes are on the crystal's structure and ground state.", "r²SCAN+U can choose the wrong magnetic order, or give one to a crystal that really has none."], "caution": "The crystal's structure or ground state is in some doubt; see the notes after the results.", "values": {"filled_shells": {"Mn 3d": {"electrons_per_atom": 4.9, "centre_eV": -4.68, "lower_mark_eV": -6.4, "upper_mark_eV": -1.8}, "Ac 6d": {"electrons_per_atom": 1.2, "centre_eV": -3.86, "lower_mark_eV": -5.8, "upper_mark_eV": -2.5}, "Ac 5f": {"electrons_per_atom": 0.4, "centre_eV": -3.44, "lower_mark_eV": -5.8, "upper_mark_eV": -2.1}, "O 2p": {"electrons_per_atom": 5.1, "centre_eV": -3.44, "lower_mark_eV": -5.7, "upper_mark_eV": -2.0}}, "states_at_the_fermi_level_per_eV_per_atom": 0.046, "mean_states_per_eV_per_atom_in_ranges_from_the_fermi_level": {"−1.5 to 0 eV": 0.046, "−0.3 to 0 eV": 0.042, "0 to 0.3 eV": 0.053, "0 to 1.5 eV": 0.08}, "shares_at_the_fermi_level_percent": {"Mn 3d": 52, "O 2p": 38, "Sr 4d": 1, "Ac 6d": 1, "the rest": 8}, "states_at_the_fermi_level_per_eV_per_atom_of_its_element": {"Sr 4d": 0.002, "Mn 3d": 0.17, "Ac 6d": 0.004, "Ac 5f": 0.001, "O 2p": 0.03}}, "structure": {"cell": {"a": 5.505, "b": 5.51, "c": 12.492}, "sites": [["Sr", "2a", 0, 0, 0], ["Sr", "2a", 0, 0, 0.281], ["Sr", "2b", 0.5, 0, 0.497], ["Mn", "2a", 0, 0, 0.6355], ["Mn", "2b", 0.5, 0, 0.1371], ["Ac", "2b", 0.5, 0, 0.7817], ["O", "2a", 0, 0, 0.4813], ["O", "2a", 0, 0, 0.7977], ["O", "2b", 0.5, 0, 0.2971], ["O", "2b", 0.5, 0, 0.9798], ["O", "8f", 0.2524, 0.2488, 0.6398]], "relaxed_in": "r²SCAN+U (U = 1.7 eV on Mn)", "starting_structure": "a guess, made by putting other elements into another crystal's structure, and relaxing or resizing it with learned potentials"}, "ground_state": {"method": "r²SCAN+U", "program": "our DFT code", "energy_above_hull_meV_per_atom": 0, "magnetic_order": "ferromagnetic", "kind_of_order_is_decided_in_this_method": false}, "notes_on_the_results": {"notes": ["Within 1.5 eV of the Fermi level the density of states, per eV and atom and averaged over about 0.1 eV, is highest (0.14) at the upper end of that range. Within 1.5 eV of the Fermi level it is lowest (0.014) at −1.45 eV.", "The remaining notes are on the crystal's structure and ground state.", "The magnetic order is undecided, since the lowest states are too close to rank with confidence.", "The electrons with a U may settle in several states, and this is the lowest that a search found in this cell.", "The crystal comes out as a metal with its U, which suits insulators: a U favours moments, and an order of charges or orbitals that would open a gap can be missed."]}, "run_times": {"this_property": ["Our DFT code, r²SCAN+U single point with density of states, 2 runs (14 atoms, 7×7×7 k-mesh, 2,028-point k-mesh for the density of states, spin-polarised): 3.7 to 4.7 min each on 16 vCPUs (Intel Xeon).", "Of these, the runs added for the analysis of the shells (methods run: r²SCAN+U) used 76 vCPU-minutes.", "Of these, the runs added for the analysis of the Fermi level (methods run: r²SCAN+U) used 59 vCPU-minutes.", "A calculation may also rest on runs that weren't added for it."]}}